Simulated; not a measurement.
{"formula": "NaTl2PuI6", "space_group": "R3", "property": "refractive index and optical absorption", "method": {"name": "r²SCAN+rVV10 by independent particles, moved to HSE06's gap, without excitons, local fields, phonons or spin–orbit coupling", "program": "dft", "known_error": "We have no test on magnets, and in our tests on 54 other crystals with direct gaps over 1.2 eV, it missed the refractive index measured below the gap by 3% on average."}, "notes": ["Spin–orbit coupling, which is left out, splits a partly filled f shell, and may change the gap and this spectrum markedly.", "The onsets share the error of HSE06's gap. We have no test on such magnets, and in our tests on four magnetic dioxides of actinides HSE06 missed the measured gap by 0.3 eV on average.", "Coordinates of k are in the reciprocal axes of the conventional cell.", "The remaining notes are on the crystal's structure and ground state.", "A partly filled 5f shell has several states in r²SCAN, and a calculation can end in one that is up to 0.1 eV per atom above the lowest, with another gap and another ranking of the magnetic orders.", "r²SCAN puts the filled 5f levels of plutonium too high and the empty ones too low, so the real gap may be much wider than r²SCAN's, as it was by 1.5 to 2 eV in our tests of three dioxides.", "With spin–orbit coupling a gap in r²SCAN+rVV10 is usually too narrow, so it needn't be nearer the real one than the gap without.", "r²SCAN+rVV10 can choose the wrong magnetic order, or give one to a crystal that really has none."], "caution": "Some of these results are doubtful; see the notes after them.", "values": {"refractive_index_at_long_wavelengths": 1.98, "electronic_permittivity": 3.93, "refractive_index_at_589_nm": 2.04, "refractive_index_at_589_nm_by_polarisation": {"across c": 2.06, "along c": 2.01}, "birefringence_at_long_wavelengths": 0.04, "birefringence_at_589_nm": 0.045, "abbe_number": 21, "onset_of_direct_absorption_at_1_per_μm_eV": 3.02, "onset_above_band_gap_eV": 0.28, "onset_of_direct_absorption_at_10_per_μm_eV": 4.95, "direct_absorption_at_589_nm_per_μm": 0, "efficiency_of_an_ideal_solar_cell_0.5_μm_thick_by_direct_absorption_percent": 2.5}, "structure": {"cell": {"a": 8.439, "c": 20.759}, "sites": [["Na", "3a", 0, 0, 0], ["Tl", "3a", 0, 0, 0.2083], ["Tl", "3a", 0, 0, 0.7162], ["Pu", "3a", 0, 0, 0.5045], ["I", "9b", 0.0172, 0.6174, 0.2601], ["I", "9b", 0.065, 0.3313, 0.091]], "relaxed_in": "r²SCAN+rVV10", "starting_structure": "a calculated one from the Alexandria database"}, "ground_state": {"method": "r²SCAN+rVV10", "program": "dft", "energy_above_hull_meV_per_atom": 26, "magnetic_order": "ferromagnetic", "kind_of_order_is_decided_in_this_method": false}, "notes_on_the_results": {"notes": ["Every transition is moved up by 1.74 eV, which makes the least direct gap 2.77 eV, as in HSE06. The band gap in HSE06 is 2.74 eV, and without phonons nothing is absorbed between the two.", "The transition across r²SCAN+rVV10's least direct gap, at the zone-boundary point k = (0.5, 0, 0.5), is forbidden or nearly so: its Kane energy 2|p|²/m is under 0.01 eV. The first transition at that point whose mean Kane energy is 1 eV or more lies 2.97 eV higher.", "Some polarisation reaches 1 per μm at 3.00 eV, but from 3.29 to 3.50 eV none does, and only at 3.73 eV do they all. By axis, it is first reached at 3.02 eV across c and 3.01 eV along c. In between, the strongest absorption falls back to 0.14 per μm, at 3.43 eV.", "Up to 10 eV, the mean ε₂, smoothed by 0.1 eV, has peaks of 0.45 at 4.1 eV and 8.2 at 6.8 eV.", "Sunlight (AM1.5G) offers 3.6 mA/cm² above the band gap of 2.74 eV, of which a film 500 nm thick on a mirror, with no reflection at its front, absorbs 1.1. With only the radiative loss of a perfect absorber with that gap, a film's efficiency would be 2.5%. That is as uncertain as the absorption near the edge.", "The shift exceeds the gap that it corrects, so the strength of the absorption near the edge is uncertain. Where that absorption is strong, the index is uncertain too, even at long wavelengths. In a magnet one shift for all transitions is crude, and those within an ion's own shell, which colour many such crystals, are missing. Its magnetic order, with its orbitals, has less symmetry than the given structure, and so adds to any difference between polarisations. Domains, or warmth, would average that part out. With Tl and Pu, spin–orbit coupling could lower the edge by anything from almost nothing to about 1.2 eV, and no value from this spectrum is corrected for that. If p, d or f levels of Tl, Pu and I form a band edge, spin–orbit coupling mixes them, which can brighten a weak or forbidden transition, though not one that parity forbids, and can shrink the spread between polarisations. r²SCAN+rVV10 misplaces the f levels of Pu, so the transitions from or to them are unreliable.", "The order of its spins splits polarisations that the given structure makes alike, so the spread of the onsets is unsure, and the birefringence may owe something to that order.", "A weaker band lies below the main absorption, and the onset at 1 per μm may be either's.", "The remaining notes are on the crystal's structure and ground state.", "The ground state's moments on plutonium are the spins alone, without the orbital moments that spin–orbit coupling brings. The real moments on plutonium, and their order, may be quite different, or they may vanish.", "The magnetic order is undecided, since the lowest states are too close to rank with confidence.", "A distortion to a lower symmetry strains the crystal by up to 0.4%, which is averaged out in the structure that is given."]}, "run_times": {"this_property": ["HSE06 single point with band energies, 3 runs (10 atoms, 3×3×3 k-mesh, spin-polarised): from 6.6 min to 14 min (both of those: bands at 7 k-points) on 32 vCPUs (Intel Xeon), summing to 28 min.", "PBEsol+U single point, 2 runs (10 atoms, 8 k-points, spin-polarised): 34 s to 3.1 min each on 4 vCPUs (Intel Xeon).", "PBEsol+U search for the lowest filling of the orbitals (10 atoms, 8 k-points, spin-polarised, light settings): 1.8 min on 4 vCPUs (Intel Xeon).", "r²SCAN+rVV10 single point with independent-particle optics, with its SCF unconverged (10 atoms, 5×5×5 k-mesh, 83 empty bands, spin-polarised): 16 min on 16 vCPUs (Intel Xeon).", "r²SCAN+rVV10 single point with independent-particle optics (10 atoms, 5×5×5 k-mesh, 83 empty bands, k·p interpolation between the k-points, spin-polarised): 17 min on 32 vCPUs (AMD EPYC).", "r²SCAN+rVV10 single point with independent-particle optics (10 atoms, 5×5×5 k-mesh, 1 k-point for the optics, 31 empty bands, spin-polarised): 15 min on 16 vCPUs (Intel Xeon).", "Together these used 32 vCPU-hours."]}}